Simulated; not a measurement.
{"formula": "Na2GeO3", "space_group": "Cmc2_1", "property": "Seebeck coefficient against doping and temperature", "of": {"carriers": "electrons"}, "method": {"name": "Boltzmann equation at a constant relaxation time, on HSE06's bands with spin–orbit coupling, as our own script fitted them to its levels and r²SCAN's", "program": "The DFT code and BoltzTraP2 26.3.1", "known_error": "In our only tests with gaps over 1 eV in r²SCAN, on three oxides and TiCoSb, whose gaps reach 2.2 eV, it fell short of all 14 measured coefficients, typically by a third."}, "notes": ["BoltzTraP2 interpolated the bands from 119 k-points that symmetry leaves distinct, and misses further points near the edges by about 2 meV.", "Each mass is that of one parabolic band with as many electrons and the same conductivity or Seebeck coefficient.", "The values without an axis are for grains of all orientations side by side.", "While one sign of carrier conducts, the coefficient depends on how the relaxation time changes with energy, and not on its length. The second set of values has scattering in proportion to the density of states, which in doped crystals missed measurements by more, nearly always falling short, and sometimes had the wrong sign.", "The highest power factor is sought among the dopings of 10¹⁷ to 10²¹ per cm³ that give the coefficient the carriers' own sign, and leave the Fermi level within 0.5 eV of the gap.", "Doping only moves the Fermi level in the static crystal's bands, which is crude at 10²¹ per cm³. Phonon drag and polarons are left out, and whether the crystal can be so doped or so heated isn't calculated.", "The remaining notes are on the crystal's structure and ground state.", "The gap in r²SCAN is typically 20 to 30% too narrow, by our tests."], "caution": "Some of these results are doubtful; see the notes after them.", "structure": {"cell": {"a": 10.85, "b": 6.219, "c": 4.888}, "sites": [["Na", "8b", 0.1676, 0.161, 0], ["Ge", "4a", 0, 0.3358, 0.4626], ["O", "4a", 0, 0.3946, 0.0975], ["O", "8b", 0.1367, 0.2039, 0.5235]], "relaxed_in": "r²SCAN", "starting_structure": "a measured one from the Crystallography Open Database"}, "values": {"net_doping_per_cm3": [1e+18, 1e+19, 1e+20, 1e+21], "seebeck_coefficient_microvolt_per_K": {"300 K": [-387, -197, -60, null], "600 K": [-477, -282, -112, null], "900 K": [-530, -334, -152, null]}, "seebeck_coefficient_with_scattering_by_density_of_states_microvolt_per_K": {"300 K": [-337, -156, -39, null], "600 K": [-428, -236, -78, null], "900 K": [-480, -285, -111, null]}, "seebeck_coefficient_by_axis_microvolt_per_K": {"a": {"300 K": [-386, -197, -60, null], "600 K": [-476, -282, -112, null], "900 K": [-530, -333, -152, null]}, "b": {"300 K": [-387, -198, -61, null], "600 K": [-477, -282, -112, null], "900 K": [-530, -334, -153, null]}, "c": {"300 K": [-386, -197, -60, null], "600 K": [-477, -282, -112, null], "900 K": [-530, -334, -152, null]}}, "conductivity_over_relaxation_time_1e18_per_ohm_m_s": {"300 K": [0.064, 0.63, 6.1, null], "600 K": [0.062, 0.62, 6.0, null], "900 K": [0.061, 0.61, 5.9, null]}, "conductivity_over_relaxation_time_by_axis_1e18_per_ohm_m_s": {"a": {"300 K": [0.062, 0.61, 5.9, null], "600 K": [0.06, 0.6, 5.8, null], "900 K": [0.059, 0.59, 5.7, null]}, "b": {"300 K": [0.064, 0.63, 6.1, null], "600 K": [0.062, 0.62, 6.0, null], "900 K": [0.061, 0.61, 5.9, null]}, "c": {"300 K": [0.066, 0.66, 6.3, null], "600 K": [0.064, 0.64, 6.2, null], "900 K": [0.063, 0.63, 6.1, null]}}, "fermi_level_above_the_conduction_band_bottom_eV": {"300 K": [-0.05, 0.02, 0.17, null], "600 K": [-0.16, -0.03, 0.16, null], "900 K": [-0.28, -0.1, 0.14, null]}, "conductivity_mass_in_electron_masses": {"300 K": [0.44, 0.44, 0.46, null], "600 K": [0.45, 0.45, 0.47, null], "900 K": [0.46, 0.47, 0.48, null]}, "seebeck_mass_in_electron_masses": {"300 K": [0.43, 0.44, 0.44, null], "600 K": [0.44, 0.44, 0.45, null], "900 K": [0.44, 0.44, 0.45, null]}, "highest_power_factor_over_relaxation_time_1e10_W_per_m_K2_s": {"300 K": 2.7, "600 K": 7.6, "900 K": 14}, "doping_at_that_power_factor_per_cm3": {"300 K": 3e+19, "600 K": 7e+19, "900 K": 1e+20}, "seebeck_coefficient_at_that_power_factor_microvolt_per_K": {"300 K": -129, "600 K": -131, "900 K": -134}, "gap_of_these_bands_eV": 4.92}, "ground_state": {"method": "r²SCAN", "program": "dft", "energy_above_hull_meV_per_atom": 0, "magnetic_order": "none"}, "notes_on_the_results": {"notes": ["The bands are r²SCAN's, corrected by a fit to HSE06's own levels at 41 k-points. Near the edges the fit misses a point that is left out of it by about 3 meV, on average.", "The bands have a gap of 4.92 eV, against a gap of 3.78 eV in r²SCAN with spin–orbit coupling.", "Within 0.3 eV of their bottom, the conduction bands have minima at Γ (one valley).", "A null Seebeck coefficient at one doping is where the Fermi level would lie over 0.5 eV beyond the gap, which wasn't calculated."]}, "run_times": {"this_property": ["r²SCAN+SOC single point with band energies, 5 runs (12 atoms, 75 k-points): from 8 s (bands at 4 k-points) to 42 s (bands at 80 k-points) on 16 vCPUs (Intel Xeon), summing to 98 s.", "Gaussian-process model of a hybrid's correction to the bands, 3 runs: 1 to 2 s each on 4 vCPUs, summing to 4 s.", "HSE06+SOC single point with band energies, 2 runs (12 atoms, 32 k-points, light settings): 1.8 min (bands at 18 k-points) and 2.0 min (bands at 12 k-points) on 16 vCPUs (Intel Xeon).", "BoltzTraP2, band interpolation and Boltzmann transport (12 atoms, 20 bands, 119 irreducible k-points): 15 s on 4 vCPUs (Intel Xeon).", "BoltzTraP2, band interpolation and search for valleys (12 atoms, 20 bands, 119 irreducible k-points): 6 s on 4 vCPUs (Intel Xeon).", "Together these used 88 vCPU-minutes."]}}